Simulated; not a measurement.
{"property": "XPS core-level shifts at a defect", "host": "Hf₀.₅Zr₀.₅O₂ in hafnia's polar orthorhombic form, with Hf and Zr in alternate (001) planes", "formula": "HfZrO4", "space_group": "Pc", "defect": "Cu on a site of Hf", "symbol": "Cu_Hf(-3)", "charge": -3, "series": ["Core-level shifts of the host's atoms around a guest on a site of Hf in Hf₀.₅Zr₀.₅O₂ in hafnia's polar orthorhombic form, with Hf and Zr in alternate (001) planes"], "method": "Every value is calculated by DFT, and not measured, in the plane-wave PAW program VASP 6.6.1. The cell has 144 sites, on a lattice from r²SCAN in our DFT code, with one mean-value k-point, a cutoff of 410 eV, a finer grid for the density than usual and the PAW files Cu, Hf_sv_GW, O and Zr_sv. The start is the lowest state of this charge in an earlier search of many sites, shapes and spins, in r²SCAN and HSE06. Its relaxation is in the meta-GGA r²SCAN, as a closed shell. That state's bonds, charges and core levels are used to choose at most three atoms, within 5.5 Å of the defect. On that structure, r²SCAN, the screened hybrid HSE06 and the GGA PBEsol give each one's binding energy as the difference of two total energies (ΔSCF), without and with a whole core hole. Its electron leaves the cell, the valence electrons relax, and the atoms and the other core electrons are held. The hole has no spin, and there is no spin–orbit coupling. Such an energy holds a constant of the PAW file, so only its shift is given, from a reference in the same supercell. Our own code aligns each cell with the perfect one by its far atoms' core levels, and takes out the potential of a charged defect's images, as Kumagai and Oba's point charges (Phys. Rev. B 89, 195205) in the crystal's calculated static permittivity. Bader charges are from critic2, with the smooth valence density summed in the whole density's basins, so they can differ from all-electron ones. The warm-ups start from neutral atoms' density, which in a charged cell draws a harmless warning from VASP's mixer (BRMIX).", "definitions": "A positive shift is to a higher binding energy. It's that between two peaks of one sample, with one Fermi level, in the limit of few defects. A defect that moves the Fermi level also moves all the peaks together, which isn't counted. A charged defect's own potential is counted, with no screening by free carriers or by a nearby defect of the other sign. The initial-state part is from the Kohn–Sham core level in the ground state, and the screening part is the rest, which is negative where the electrons screen the hole better than at the reference. The final state is the one that an SCF with a closed shell reached, and there are no satellites, widths or intensities. Few atoms lie beside a dilute defect, so a shift doesn't show that its peak could be seen. A small v is a vacancy.", "lab_check": "This method missed its lab check, whose mark was a mean miss of 25%. On 36 shifts of a host's atom with one or two known bonds changed, r²SCAN's mean miss was 0.63 eV, or 56% of the measured shifts' mean size (59% in HSE06 and 52% in PBEsol). Of the 34 that were measured at 0.3 eV or more, it gave 33 the right sign and 1 almost no shift, but it gave the smaller shift of Si–H in silicon the wrong sign. All are lines of O, C, Si, Ge or As, so no metal's line was checked, and none was measured at a lone defect in a bulk crystal. They are of the same bond at a surface, at an interface or in a film, where its strain, screening and charge differ. Our shift was too large in 13 of the 14 where our defect was charged (mostly O–H), and too small in 15 of the 22 where it was neutral. On 6 shifts between two forms of a guest, mostly in heavily doped or implanted samples, r²SCAN's mean miss was 2.55 eV (89%), with every sign right. Most of that miss is from two shifts in SiO₂ between forms of opposite charge, which it made about 2.5 times too large.", "known_error": "In our tests in r²SCAN, a cell about twice as large moved 35 shifts at 16 charged defects by a mean 0.02 eV (1.5% of their mean size) and at most 0.08, and 12 shifts at 6 neutral ones by a mean 0.04 eV (6%) and at most 0.15, at a deep defect in silicon. A cutoff of 600 eV with harder PAW files for the light elements moved 20 shifts by a mean 0.01 eV (0.7%). Like atoms' core levels in the perfect cells differ by up to 0.04 eV, and mostly by under 0.01, so a shift of under 0.1 eV means little. Searching 47 defects again, with three times the random moves, found a state that was over 0.1 eV lower at 5 of their 154 stable charges (3%), all in oxides.", "notes": ["Cu's own line isn't given, as this defect is the reference for Cu's other forms in this crystal."], "lines": [{"line": "O 1s", "atom": "O4", "which": "the O whose bonds the defect changes most, or one of several such, which is on or near a site of its own, 2.1 Å from the nearest part of the defect", "neighbours_in_r²SCAN": "1 Hf at 1.98 Å, 1 Zr at 2.05 Å and 1 Cu at 2.11 Å", "Bader_charge_in_r²SCAN_e": -1.28, "against": "the line of O on the same kind of site in the perfect crystal", "shift_eV": {"r²SCAN": -0.76, "HSE06": -0.84, "PBEsol": -0.7}, "shift_from_the_mean_line_of_all_its_sites_eV": {"r²SCAN": -0.98, "HSE06": -1.08, "PBEsol": -0.93}, "agreement_between_methods": "The three methods agree on the sign. They span 0.14 eV, or 18% of their mean size.", "parts_in_r²SCAN_eV": {"initial_state": -0.6, "screening": -0.16}, "alignment_and_images_included_in_r²SCAN_eV": -0.49, "reference_sites_in_r²SCAN": [{"share": 0.25, "neighbours": "2 Hf at 2.12 to 2.24 Å and 2 Zr at 2.15 to 2.26 Å", "Bader_charge_e": -1.34, "shift_from_the_mean_eV": 0.21}, {"share": 0.25, "neighbours": "2 Hf at 2.13 to 2.25 Å and 2 Zr at 2.13 to 2.26 Å", "Bader_charge_e": -1.35, "shift_from_the_mean_eV": 0.23}, {"is_this_atom's": true, "share": 0.25, "neighbours": "2 Hf at 2.04 to 2.13 Å and 1 Zr at 2.17 Å", "Bader_charge_e": -1.33, "shift_from_the_mean_eV": -0.22}, {"share": 0.25, "neighbours": "2 Zr at 2.04 to 2.16 Å and 1 Hf at 2.13 Å", "Bader_charge_e": -1.32, "shift_from_the_mean_eV": -0.22}]}, {"line": "O 1s", "atom": "O9", "which": "of the O at and around the defect, the one with the largest initial-state shift, which is on or near a site of its own, 3.1 Å from the nearest part of the defect", "neighbours_in_r²SCAN": "2 Zr at 2.05 to 2.17 Å and 1 Hf at 2.07 Å", "Bader_charge_in_r²SCAN_e": -1.31, "against": "the line of O on the same kind of site in the perfect crystal", "shift_eV": {"r²SCAN": -1.13, "HSE06": -1.2, "PBEsol": -1.11}, "shift_from_the_mean_line_of_all_its_sites_eV": {"r²SCAN": -0.91, "HSE06": -0.96, "PBEsol": -0.88}, "agreement_between_methods": "The three methods agree on the sign. They span 0.09 eV, or 8% of their mean size.", "parts_in_r²SCAN_eV": {"initial_state": -1.06, "screening": -0.07}, "alignment_and_images_included_in_r²SCAN_eV": -0.48, "reference_sites_in_r²SCAN": [{"share": 0.25, "neighbours": "2 Hf at 2.12 to 2.24 Å and 2 Zr at 2.15 to 2.26 Å", "Bader_charge_e": -1.34, "shift_from_the_mean_eV": 0.21}, {"is_this_atom's": true, "share": 0.25, "neighbours": "2 Hf at 2.13 to 2.25 Å and 2 Zr at 2.13 to 2.26 Å", "Bader_charge_e": -1.35, "shift_from_the_mean_eV": 0.23}, {"share": 0.25, "neighbours": "2 Hf at 2.04 to 2.13 Å and 1 Zr at 2.17 Å", "Bader_charge_e": -1.33, "shift_from_the_mean_eV": -0.22}, {"share": 0.25, "neighbours": "2 Zr at 2.04 to 2.16 Å and 1 Hf at 2.13 Å", "Bader_charge_e": -1.32, "shift_from_the_mean_eV": -0.22}]}, {"line": "Zr 3d", "atom": "Zr11", "which": "of the Zr at and around the defect, the one with the largest initial-state shift, which is on or near a site of its own, 3.2 Å from the nearest part of the defect", "neighbours_in_r²SCAN": "7 O at 2.06 to 2.28 Å", "Bader_charge_in_r²SCAN_e": 2.64, "against": "the line of Zr in the perfect crystal", "shift_eV": {"r²SCAN": -0.79, "HSE06": -0.74, "PBEsol": -0.73}, "agreement_between_methods": "The three methods agree on the sign. They span 0.06 eV, or 8% of their mean size.", "parts_in_r²SCAN_eV": {"initial_state": -0.63, "screening": -0.16}, "alignment_and_images_included_in_r²SCAN_eV": -0.48, "reference_sites_in_r²SCAN": [{"neighbours": "7 O at 2.04 to 2.26 Å", "Bader_charge_e": 2.68}]}], "structure_in_r²SCAN": {"shape": "One Cu lies 0.82 Å from a 7-fold site of Hf, with 4 O at 1.93 to 2.50 Å.", "largest_force_eV_per_Å": 0.02, "triplet_above_the_closed_shell_at_this_structure_and_k_point_eV": 2.78, "nearest_and_most_shifted_atoms": {"columns": "atom, x, y and z (Å from the defect's middle), Bader charge (e), and initial-state shift (eV; Hf 4f, O 1s and Zr 3d) from its own site in the perfect crystal, or for one of the defect's own atoms from its reference", "rows": ["Cu1 0.000 0.000 0.000 +0.76 –", "O2 -1.104 1.001 -1.229 -1.27 -0.57", "O3 0.364 0.179 1.899 -1.27 -0.31", "O4 1.692 0.366 -1.206 -1.28 -0.60", "O5 -1.589 -1.708 0.891 -1.29 -0.94", "O6 1.209 -2.168 0.955 -1.30 -0.91", "O7 -2.262 1.038 1.480 -1.33 -0.37", "Zr8 -0.460 1.971 2.194 +2.62 -0.60", "O9 1.126 -2.260 -1.742 -1.31 -1.06", "O10 -1.818 -1.865 -1.761 -1.28 -0.88", "Zr11 2.184 -0.754 2.158 +2.64 -0.63", "Hf12 2.521 1.972 -0.399 +2.62 -0.52", "O13 1.132 2.948 0.890 -1.36 -0.31", "Hf14 -2.708 1.977 -0.404 +2.64 -0.41", "O15 3.011 0.982 1.424 -1.35 -0.37", "Zr16 -0.446 1.935 -2.903 +2.65 -0.57", "Hf17 2.508 -3.028 -0.401 +2.65 -0.61"]}, "primitive_cell_Å": ["0.0000 5.0511 0.0000", "-0.0077 0.0000 5.0781", "5.2654 0.0000 -0.0080"], "supercell_matrix": [[-2, 1, -1], [1, -2, -1], [-1, -2, 1]], "nearest_image_Å": 12.5}, "run_times": ["r²SCAN relaxation in VASP, with core levels and a triplet's single point (144 atoms): 3,050 s on 16 vCPUs (AMD EPYC).", "r²SCAN relaxation of the perfect cell in VASP, with core levels (144 atoms): 273 s on 16 vCPUs (Intel Xeon).", "r²SCAN single point in VASP, and its Bader charges in critic2, 2 runs (144 atoms): 282 to 1,584 s each on 16 vCPUs (AMD EPYC, Intel Xeon).", "r²SCAN single points without a core hole and with each, in VASP, from a semilocal warm-up, 3 runs (144 atoms): 574 to 1,745 s each on 16 vCPUs (AMD EPYC, Intel Xeon).", "HSE06 single point without a core hole, in VASP, from a semilocal warm-up, 2 runs (144 atoms): 1,472 to 2,542 s each on 16 vCPUs (AMD EPYC).", "HSE06 single point with a core hole, in VASP, from a semilocal warm-up, 8 runs (144 atoms): 1,378 to 2,198 s each on 16 vCPUs (AMD EPYC, Intel Xeon).", "PBEsol single points without a core hole and with each, in VASP, from a semilocal warm-up, 3 runs (144 atoms): 276 to 1,120 s each on 16 vCPUs (AMD EPYC, Intel Xeon).", "PBEsol single point without a core hole, in VASP, from a semilocal warm-up (144 atoms): 182 s on 16 vCPUs (AMD EPYC)."]}